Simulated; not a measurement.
{"formula": "CrRu3Ir12", "space_group": "P4/mmm", "property": "Mössbauer parameters", "of": {"nucleus": "99Ru"}, "method": {"name": "r²SCAN", "program": "dft", "known_error": "In our tests its isomer shifts missed 11 measured ones by 0.06 mm/s on average, of a range of 1.9."}, "notes": ["The parameters are for atoms at rest. Velocities are for the γ ray of 89.4 keV. The coupling is eQVzz, for the excited level's tabulated quadrupole moment Q of +231 mb (Stone, IAEA, INDC(NDS)-0833, 2021). A site's number counts its element's sites in the structure's order.", "The hyperfine field rests on the calculated magnetic order, leaves out its orbital and dipolar parts, which can be as large, and isn't given as a value. In our tests on two oxides, with parallel spins, it was 0.9 and 2.9 times the measured one.", "The isomer shift is against Ru metal, from the density at the nucleus by a straight line that is fitted to the measured shifts of 11 sites. Four of those are complex ions, which we calculated in salts of our own choice. We haven't compared this nucleus's calculated couplings with measured ones.", "Spin–orbit coupling is left out, which can move the gradients at and beside Ir. In our tests it moved some heavy elements' by next to nothing, and Bi's in Bi₂Se₃ by over half.", "The gradients are those of the magnetic state, whose order, uneven filling of the orbitals or slight distortion can give a site a gradient or an asymmetry that the structure's symmetry forbids.", "The remaining notes are on the crystal's structure and ground state.", "r²SCAN puts the magnetic metals Cr, Fe and Co too low in energy beside many of their compounds, so one that has been made can seem unstable, most of all where that element is among its competing phases.", "r²SCAN can give a metal moments that are too large, or that the real one lacks, and can choose the wrong order."], "structure": {"cell": {"a": 3.822, "c": 15.306}, "sites": [["Cr", "1a", 0, 0, 0], ["Ru", "1b", 0, 0, 0.5], ["Ru", "2g", 0, 0, 0.2495], ["Ir", "1c", 0.5, 0.5, 0], ["Ir", "1d", 0.5, 0.5, 0.5], ["Ir", "2h", 0.5, 0.5, 0.2498], ["Ir", "4i", 0, 0.5, 0.1248], ["Ir", "4i", 0, 0.5, 0.3747]], "relaxed_in": "r²SCAN", "starting_structure": "a calculated one from the Alexandria database"}, "values": {"sites": {"Ru1": {"isomer_shift_mm_per_s": -0.21, "quadrupole_coupling_mm_per_s": 0.0, "Vzz_1e21_V_per_m2": -0.041, "asymmetry": 0, "Vzz_axis": "along c", "contact_hyperfine_field_T": null}, "Ru2": {"isomer_shift_mm_per_s": -0.19, "quadrupole_coupling_mm_per_s": null, "contact_hyperfine_field_T": null}}, "mean_isomer_shift_mm_per_s": -0.2}, "ground_state": {"method": "r²SCAN", "program": "dft", "energy_above_hull_meV_per_atom": 8, "magnetic_order": "ferromagnetic"}, "notes_on_the_results": {"notes": ["At Ru1 the calculation gives a contact hyperfine field of +1.2 T, counted as positive along the crystal's net spin moment.", "At Ru2 the calculation gives a quadrupole coupling eQVzz of 0.00 mm/s, from Vzz = +0.042 along c and η = 0 (a coarser mesh of k-points changes it by 0.01 mm/s), with Vzz in 10²¹ V/m². The mesh changes the quadrupole coupling by more than its size, so it isn't given as a value.", "At Ru2 the calculation gives a contact hyperfine field of +0.3 T, counted as positive along the crystal's net spin moment.", "By Löwdin's projections, Ru1's d orbitals hold 7.24 electrons, and dxy + dx²−y² − (dxz + dyz)/2 − dz² is 0.00, with z along the axis of Vzz; Ru2's d orbitals hold 7.22 electrons, and dxy + dx²−y² − (dxz + dyz)/2 − dz² is 0.00, with z along the axis of Vzz. These counts move charge from anions to cations, so they compare only between sites with like neighbours, and to about 0.03 electron. A positive imbalance makes Vzz more positive, but uneven p orbitals, which aren't counted, often outweigh it."]}, "run_times": {"this_property": ["r²SCAN single point with electric field gradients, 2 runs (16 atoms, spin-polarised): 46 s (392 k-points) and 66 s (864 k-points) on 16 vCPUs (AMD EPYC).", "r²SCAN single point (16 atoms, 1,152 k-points, spin-polarised): 89 s on 16 vCPUs (AMD EPYC).", "Together these used 54 vCPU-minutes."]}}